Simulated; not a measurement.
{"material": "amorphous Si₉₄Zr₆ oxynitride with 93% N", "nominal_atomic_percent": {"N": 53.68, "O": 4.04, "Si": 39.74, "Zr": 2.54}, "how_its_cells_were_made": "The learned potential PET-MAD-S 1.6 cooled 6 melts of about 98 atoms (starting temperature 3700 to 4200 K) at 82 to 92 K/ps, with its pressure corrected to DFT's, to 45% of their starting temperature, and then to 300 K in a few ps. VASP, in r²SCAN+rVV10 without spin, then relaxed each glass's atoms and volume at 0 K. Springs kept the hot anions from pairing. So fast a quench leaves more disorder than a real glass has, and the composition may really crystallise or unmix.", "cell": "Number 1 of 6. One cell's values scatter about the glass's.", "atoms_in_the_cell": {"N": 52, "O": 4, "Si": 39, "Zr": 2}, "structure": {"method": "A learned potential's quench, last relaxed in r²SCAN+rVV10 by our DFT code.", "cubic_cell_side_angstrom": 10.296, "positions_angstrom": {"N": [[7.61, 9.34, 7.49], [9.46, 2.74, 7.74], [5.02, 7.4, 3.17], [2.07, 1.2, 3.77], [3.38, 0.74, 1.43], [5.79, 2.89, 5.84], [9.65, 1.9, 2.88], [2.54, 8.71, 2.73], [3.47, 1.29, 8.63], [7.0, 2.98, 3.11], [0.42, 10.19, 1.96], [4.64, 5.14, 4.67], [0.11, 1.41, 10.07], [3.75, 7.81, 5.3], [8.07, 0.69, 0.69], [4.64, 3.65, 8.09], [3.07, 8.66, 7.89], [1.87, 3.74, 8.09], [1.32, 7.08, 0.91], [9.52, 8.81, 9.93], [8.51, 6.7, 8.24], [0.62, 2.13, 5.87], [3.19, 2.77, 5.97], [7.32, 0.85, 5.26], [5.09, 4.93, 1.8], [7.11, 8.3, 9.91], [5.53, 2.28, 0.68], [6.68, 8.71, 4.81], [9.31, 4.62, 2.59], [8.31, 3.27, 0.13], [10.2, 9.88, 4.78], [3.59, 6.12, 7.09], [0.29, 4.18, 10.16], [6.28, 6.78, 6.63], [9.03, 6.33, 0.88], [10.07, 4.92, 6.61], [4.48, 7.52, 0.54], [1.88, 9.57, 10.1], [8.48, 3.27, 5.12], [5.31, 10.06, 9.73], [9.0, 7.5, 5.88], [6.75, 1.71, 8.51], [6.76, 8.95, 1.89], [4.61, 10.23, 3.96], [4.37, 2.72, 3.37], [0.79, 6.53, 8.77], [0.15, 7.23, 3.41], [3.22, 5.39, 9.78], [5.17, 10.25, 6.83], [1.08, 7.45, 6.17], [5.7, 5.77, 9.19], [7.28, 4.33, 7.53]], "O": [[2.54, 0.24, 6.24], [2.73, 6.01, 2.93], [7.73, 6.78, 3.29], [0.09, 10.17, 7.83]], "Si": [[5.69, 8.66, 0.43], [0.01, 8.14, 4.95], [1.55, 4.97, 9.31], [2.69, 7.6, 6.62], [8.24, 8.3, 8.72], [7.99, 9.28, 0.72], [4.77, 5.84, 0.36], [4.74, 6.46, 5.82], [3.54, 10.22, 7.46], [0.44, 0.63, 3.52], [3.26, 2.77, 7.73], [4.31, 1.1, 10.27], [9.73, 2.84, 9.43], [6.13, 3.06, 7.52], [9.22, 4.61, 0.85], [7.0, 2.42, 4.79], [6.24, 0.06, 8.15], [10.07, 6.6, 7.07], [3.92, 8.61, 3.79], [0.44, 10.14, 9.4], [10.25, 7.13, 10.26], [7.41, 8.01, 6.15], [5.88, 10.18, 5.21], [9.16, 6.34, 2.66], [8.74, 3.27, 3.39], [7.11, 2.0, 10.27], [8.67, 3.96, 6.66], [2.05, 9.87, 1.48], [4.42, 3.45, 4.98], [4.24, 5.26, 8.37], [0.63, 3.43, 6.96], [3.66, 1.16, 3.11], [1.67, 7.21, 2.53], [2.12, 1.57, 5.42], [4.35, 5.84, 3.12], [5.55, 3.24, 2.18], [6.61, 7.97, 3.27], [9.66, 1.13, 1.32], [6.96, 5.93, 8.02]], "Zr": [[9.29, 0.75, 6.34], [2.74, 7.75, 9.68]]}}, "density": {"method": "The volume that VASP's r²SCAN+rVV10 gave after the learned potential's quench.", "known_error": "It was 4% from the measured density (root mean square) in 45 oxide glasses and dense films.", "g_per_cm3": 3.15}, "thermal_conductivity": {"method": "Calculated by the harmonic theory of Allen and Feldman, in r²SCAN+rVV10 without spin, by our plane-wave PAW DFT code. That relaxed the cell's atoms again at its volume, to 0.003 eV/Å, and found its force constants by perturbation theory, at 500 eV and Γ. They were interpolated to 4×4×4 wavevectors, with the long-ranged forces of the Born charges. A mode's diffusivity sums its couplings to the others by the heat flux, and we gave that sum's delta function a Gaussian's standard deviation of 1.9 meV, which is four spacings of the lower half of the modes. The modes have Bose–Einstein statistics, and the structure is frozen at every temperature. Anharmonicity, the long free paths of sound waves, any electrons' heat and a film's interfaces are left out.", "known_error": "It usually reads low, and it failed its check on films. For about 55 bulk oxide glasses at room temperature, it gave a median 0.8 of the measured value, and 0.65 to 1.1 for eight in ten. About a quarter of those were measured as diffusivities, which we multiplied by our own heat capacities. For 19 oxide and nitride films the median was 0.8 too, but that range was 0.5 to 1.6, and it predicted the changes between one laboratory's films no better than assuming none. In–Zn and In–Ga–Zn oxides read 0.45 to 0.75, and no oxide of Hf or Zr could be checked. Other temperatures are nearly unchecked, and the cold values can be much lower still, as Si₃N₄'s was at 100 K.", "cautions": ["Some of these results are doubtful; see the notes after them."], "at_300_k_w_per_m_k": 1.39, "along_x_y_and_z_at_300_k_w_per_m_k": [1.42, 1.3, 1.44], "by_temperature_w_per_m_k": {"100 K": 0.482, "150 K": 0.802, "200 K": 1.05, "250 K": 1.25, "300 K": 1.39, "400 K": 1.58, "500 K": 1.7, "600 K": 1.78}, "notes_on_the_results": {"cautions": ["In this cell, halving or doubling the Gaussian changes the value at 100 K by 18%."]}}, "dielectric_response": {"method": "Perturbation theory in r²SCAN+rVV10 by our DFT code, on a shifted 2×2×2 mesh, with the ions' part from the harmonic modes at Γ. One soft mode can dominate that part in a cell.", "known_error": "These weren't themselves checked against measurements. In 356 oxide cells both constants were a median 2% above those of a method in VASP, whose static constant erred by about 25% against measured oxides. That one was 1.6 to 1.8 times too high for five of nine films with much La or Zr, and only 0.4 to 0.6 of the four highest measured constants, those of Nb₂O₅, SrTa₂O₆, LaLuO₃ and a bismuth borate.", "electronic_dielectric_constant": 4.14, "static_dielectric_constant": 8.58, "mean_born_charges_e": {"N": -2.51, "O": -2.08, "Si": 3.32, "Zr": 4.65}}, "run_times": ["r²SCAN+rVV10 relaxation, perturbation theory with a field and Allen–Feldman sums in our DFT code (97 atoms): 310 s on 16 vCPUs (AMD EPYC)."]}